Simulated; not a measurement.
{"formula": "Sm3Au3Bi4", "space_group": "I-43d", "property": "self-trapping of a carrier as a small polaron", "of": {"carrier": "electron"}, "method": {"name": "r²SCAN+rVV10 supercell at one k-point, searched from several distortions in PBEsol, with the carrier's self-interaction avoided by taking its energy from an orbital of the distorted, neutral cell and its forces from a run with a twentieth of it", "program": "VASP 6.6.1, with our DFT code for the permittivities", "known_error": "In 34 cases in oxides and halides, of which only three were free holes, it agreed with measurement on whether a carrier traps itself."}, "notes": ["A starting distortion around a single atom was calculated for Sm and Au, and for no other element. The 4f shell of Sm is frozen, so the electron can't go into it here. If it does in the real crystal, it is trapped more deeply.", "The values leave out spin–orbit coupling.", "The remaining notes are on the crystal's structure and ground state.", "Sm is calculated as trivalent, with its 4f electrons held in the core, so their moment and levels are left out. Its PAW file is pslibrary's, regenerated with an added f projector that was set by agreement with VASP.", "Sm's empty 4f level may really lie below the conduction band, and narrow the gap.", "The ground state leaves out spin–orbit coupling, which may narrow or close its gap.", "Without spin–orbit coupling, the gap in r²SCAN+rVV10 of a compound of Pb, Bi or Po can be far wider than the real one, as it is in PbTe and Bi₂Te₃."], "caution": "The crystal's structure or ground state is in some doubt; see the notes after the results.", "structure": {"cell": {"a": 10.136}, "sites": [["Sm", "12a", 0.375, 0, 0.25], ["Au", "12b", 0.875, 0, 0.25], ["Bi", "16c", 0.0896, 0.0896, 0.0896]], "relaxed_in": "r²SCAN+rVV10", "starting_structure": "a calculated one from the Materials Project"}, "values": {"trapping_energy_eV": 0.0}, "ground_state": {"method": "r²SCAN+rVV10", "program": "our DFT code", "energy_above_hull_meV_per_atom": 0, "magnetic_order_without_4f_moments": "none"}, "notes_on_the_results": {"notes": ["The supercell has 60 atoms, and its images lie 10.1 Å apart. In that cell, at one mean-value k-point, away from Γ, VASP relaxed two starting distortions with PBEsol, in which none bound the electron, and then the likeliest of them with r²SCAN+rVV10. In r²SCAN+rVV10, at that k-point, the undistorted cell's lowest empty orbital is 40% on Sm, 32% on Bi and 29% on Au, counting only what lies within spheres about the atoms, which would miss much of it if it is s-like.", "No self-trapped electron was found. From the likeliest starting structure it spread too far to count as localised in both functionals, even when the forces that it exerts on the atoms were artificially increased. So the trapping energy is given as 0. A large polaron, wider than the cell, isn't ruled out.", "The remaining notes are on the crystal's structure and ground state.", "A further run in VASP shows that spin–orbit coupling may open, close or invert a gap in the ground state."]}, "run_times": {"this_property": ["Our DFT code, r²SCAN single point, 2 runs (20 atoms): 16 s (3×3×3 k-mesh) and 39 s (5×5×5 k-mesh) on 4 vCPUs (Intel Xeon).", "Our DFT code, r²SCAN single point with band energies, 2 runs (20 atoms, 4×4×4 k-mesh): 16 s (bands at 20 k-points) and 30 s (bands at 19 k-points) on 16 vCPUs (Intel Xeon).", "Our DFT code, r²SCAN DFPT Γ-point phonons, permittivity and Born charges with their ground state (20 atoms, 5×5×5 k-mesh, 10×10×10 k-mesh for the field's response in a reduced basis): 19 min on 32 vCPUs (Intel Xeon)."]}}